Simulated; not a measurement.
{"formula": "Th3Si2", "space_group": "P4/mbm", "property": "formation and cohesive energy", "units": {"formation energy": "eV per atom", "cohesive energy": "eV per atom"}, "notes": ["These energies are for 0 K, without zero-point motion, and without spin–orbit coupling unless their method names it.", "The starting structure is a calculated one from the Materials Project, with 10 atoms in the primitive cell.", "Each ground state has the lowest of a few collinear magnetic orders, which needn't be the real crystal's.", "A method without structure_from relaxed the crystal itself. Its time sums all of its runs on this crystal, with any search of magnetic orders. A method with structure_from starts from that ground state, whose runs its time leaves out, and so does one with relaxed_again_from, which then relaxes the crystal by its own method. Runs on elements and free atoms, which many crystals share, are mostly left out too. Machines differ, so like runs' times can differ severalfold. K-points are counted before symmetry."], "calculated": {"learned potentials": [{"method": "MACE-MPA-0 (a learned potential that was trained on PBE), at its own relaxed structure and not DFT's", "program": "UPET 0.3.1; MACE 0.3.16; ASE 3.30", "values": {"formation energy": -0.655}, "vCPU_hours": 0.36, "longest_run": "The learned potentials MACE-MPA-0, PET-MAD, PET-OMat and PET-OMATPES, relaxation in each (36 atoms): 53 s on 4 vCPUs (AMD EPYC)", "time_is_shared_with": ["PET-MAD", "PET-OMATPES", "PET-OMat"]}, {"method": "PET-MAD (a learned potential that was trained on r²SCAN), at its own relaxed structure and not DFT's", "program": "UPET 0.3.1; MACE 0.3.16; ASE 3.30", "values": {"formation energy": -0.684}, "vCPU_hours": 0.36, "longest_run": "The learned potentials MACE-MPA-0, PET-MAD, PET-OMat and PET-OMATPES, relaxation in each (36 atoms): 53 s on 4 vCPUs (AMD EPYC)", "time_is_shared_with": ["PET-OMATPES", "PET-OMat", "MACE-MPA-0"]}, {"method": "PET-OMat (a learned potential that was trained on PBE), at its own relaxed structure and not DFT's", "program": "UPET 0.3.1; MACE 0.3.16; ASE 3.30", "values": {"formation energy": -0.647}, "vCPU_hours": 0.36, "longest_run": "The learned potentials MACE-MPA-0, PET-MAD, PET-OMat and PET-OMATPES, relaxation in each (36 atoms): 53 s on 4 vCPUs (AMD EPYC)", "time_is_shared_with": ["PET-MAD", "PET-OMATPES", "MACE-MPA-0"]}, {"method": "PET-OMATPES (a learned potential that was trained on r²SCAN), at its own relaxed structure and not DFT's", "program": "UPET 0.3.1; MACE 0.3.16; ASE 3.30", "values": {"formation energy": -0.682}, "vCPU_hours": 0.36, "longest_run": "The learned potentials MACE-MPA-0, PET-MAD, PET-OMat and PET-OMATPES, relaxation in each (36 atoms): 53 s on 4 vCPUs (AMD EPYC)", "time_is_shared_with": ["PET-MAD", "PET-OMat", "MACE-MPA-0"]}], "the local density approximation": [{"method": "LDA", "program": "our DFT code", "notes": ["Its PAW files were made for PBE, and in tests two programs' LDA formation energies typically differed by 0.01 eV per atom, and by 0.02 in oxides."], "values": {"formation energy": -0.656}, "magnetic_order": "none", "vCPU_hours": 0.13, "longest_run": "Our DFT code, LDA single point (10 atoms, 160 k-points, spin-polarised, light settings): 15 s on 4 vCPUs (Intel Xeon)"}], "GGAs": [{"method": "AM05", "program": "VASP 6.6.1", "values": {"formation energy": -0.707}, "magnetic_order": "none"}, {"method": "BLYP", "program": "our DFT code", "values": {"formation energy": -0.535}, "magnetic_order": "none", "vCPU_hours": 0.21, "longest_run": "Our DFT code, BLYP single point (20 atoms, 64 k-points, spin-polarised, light settings): 31 s on 4 vCPUs (AMD EPYC)"}, {"method": "PBE", "program": "VASP 6.6.1", "values": {"formation energy": -0.666}, "magnetic_order": "none"}, {"method": "PBE", "program": "our DFT code", "values": {"formation energy": -0.656}, "magnetic_order": "none", "vCPU_hours": 0.56, "longest_run": "Our DFT code, PBE single point (20 atoms, 80 k-points, spin-polarised, light settings): 87 s on 16 vCPUs (Intel Xeon)"}, {"method": "PBEsol", "program": "our DFT code", "values": {"formation energy": -0.678}, "magnetic_order": "none", "vCPU_hours": 0.26, "longest_run": "Our DFT code, PBEsol single point (20 atoms, 96 k-points, spin-polarised, light settings): 21 s on 4 vCPUs (AMD EPYC)"}, {"method": "PBEsol", "program": "VASP 6.6.1", "values": {"formation energy": -0.692}, "magnetic_order": "none"}, {"method": "revPBE", "program": "our DFT code", "values": {"formation energy": -0.652}, "magnetic_order": "none", "vCPU_hours": 0.47, "longest_run": "Our DFT code, revPBE single point (20 atoms, 80 k-points, spin-polarised, light settings): 60 s on 16 vCPUs (Intel Xeon)"}, {"method": "RPBE", "program": "our DFT code", "values": {"formation energy": -0.65}, "magnetic_order": "none", "vCPU_hours": 0.48, "longest_run": "Our DFT code, RPBE single point (20 atoms, 80 k-points, spin-polarised, light settings): 62 s on 16 vCPUs (Intel Xeon)"}], "GGAs with dispersion forces": [{"method": "BEEF-vdW", "program": "VASP 6.6.1", "values": {"formation energy": -0.657}, "magnetic_order": "none"}, {"method": "optB86b-vdW", "program": "VASP 6.6.1", "values": {"formation energy": -0.665}, "magnetic_order": "none"}, {"method": "optB88-vdW", "program": "VASP 6.6.1", "values": {"formation energy": -0.627}, "magnetic_order": "none"}, {"method": "rev-vdW-DF2", "program": "VASP 6.6.1", "values": {"formation energy": -0.663}, "magnetic_order": "none"}, {"method": "rVV10", "program": "VASP 6.6.1", "values": {"formation energy": -0.601}, "magnetic_order": "none"}, {"method": "vdW-DF-cx", "program": "VASP 6.6.1", "values": {"formation energy": -0.683}, "magnetic_order": "none"}, {"method": "vdW-DF2", "program": "VASP 6.6.1", "values": {"formation energy": -0.5}, "magnetic_order": "none"}, {"method": "vdW-DF3-opt2", "program": "VASP 6.6.1", "values": {"formation energy": -0.666}, "magnetic_order": "none"}, {"method": "BEEF-vdW, with its ensemble's spread", "program": "VASP 6.6.1", "relaxed_again_from": "r²SCAN", "uncertainty_of_the_calculation": {"formation energy": 0.1}, "values": {"formation energy": -0.657}}], "meta-GGAs": [{"method": "LAK", "program": "VASP 6.6.1", "values": {"formation energy": -0.666}, "magnetic_order": "antiferromagnetic"}, {"method": "MS2", "program": "VASP 6.6.1", "values": {"formation energy": -0.583}, "magnetic_order": "none"}, {"method": "OFR2", "program": "VASP 6.6.1", "notes": ["In our tests this functional took one or more elements, which it isn't run on, to energies that seem too low by over 0.1 eV per atom. A compound could do the same."], "values": {"formation energy": -0.65}, "magnetic_order": "none"}, {"method": "revTPSS", "program": "VASP 6.6.1", "notes": ["In our tests this functional took one or more elements, which it isn't run on, to energies that seem too low by over 0.1 eV per atom. A compound could do the same."], "values": {"formation energy": -0.747}, "magnetic_order": "none"}, {"method": "r²SCAN", "program": "our DFT code", "values": {"formation energy": -0.683, "cohesive energy": 6.11}, "magnetic_order": "none", "vCPU_hours": 0.49, "longest_run": "Our DFT code, r²SCAN single point (10 atoms, 160 k-points, spin-polarised, light settings): 60 s on 4 vCPUs (AMD EPYC 7R43)"}, {"method": "r²SCAN", "program": "VASP 6.6.1", "values": {"formation energy": -0.684, "cohesive energy": 6.11}, "magnetic_order": "none"}, {"method": "r²SCAN+D4", "program": "our DFT code", "values": {"formation energy": -0.694}, "magnetic_order": "none", "vCPU_hours": 0.74, "longest_run": "Our DFT code, r²SCAN+D4 single point (20 atoms, 96 k-points, spin-polarised, light settings): 78 s on 16 vCPUs (Intel Xeon)"}, {"method": "r²SCAN+rVV10", "program": "our DFT code", "values": {"formation energy": -0.691, "cohesive energy": 6.43}, "magnetic_order": "none", "vCPU_hours": 0.72, "longest_run": "Our DFT code, r²SCAN+rVV10 single point with density of states (10 atoms, 108 k-points, 864-point k-mesh for the density of states): 48 s on 16 vCPUs (Intel Xeon)"}, {"method": "r²SCAN-L", "program": "VASP 6.6.1", "notes": ["In our tests this functional took one or more elements, which it isn't run on, to energies that seem too low by over 0.1 eV per atom. A compound could do the same."], "values": {"formation energy": -0.657}, "magnetic_order": "none"}, {"method": "SCAN", "program": "VASP 6.6.1", "values": {"formation energy": -0.634}, "magnetic_order": "none"}, {"method": "r²SCAN+rVV10, corrected for spin–orbit coupling", "program": "our DFT code", "structure_from": "r²SCAN+rVV10", "spin_orbit_shift_from": {"formation energy": "r²SCAN+rVV10+SOC in our DFT code"}, "values": {"formation energy": -0.704}, "vCPU_hours": 0.62, "longest_run": "Our DFT code, r²SCAN+rVV10+SOC single point with density of states (10 atoms, 108 k-points, 864-point k-mesh for the density of states): 2.3 min on 16 vCPUs (Intel Xeon)"}, {"method": "r²SCAN, corrected for spin–orbit coupling", "program": "our DFT code", "structure_from": "r²SCAN", "spin_orbit_shift_from": {"formation energy": "r²SCAN+SOC in our DFT code"}, "values": {"formation energy": -0.694}, "vCPU_hours": 0.16, "longest_run": "Our DFT code, r²SCAN+SOC single point with density of states (10 atoms, 108 k-points, 864-point k-mesh for the density of states): 2.3 min on 4 vCPUs (Intel Xeon Platinum 8488C)"}], "hybrid functionals": [{"method": "B3LYP", "program": "our DFT code", "values": {"formation energy": -0.641}, "magnetic_order": "none", "vCPU_hours": 1.3, "longest_run": "Our DFT code, B3LYP relaxation (10 atoms, 54 k-points, 6 steps): 3.3 min on 16 vCPUs (AMD EPYC)"}, {"method": "HSE06", "program": "our DFT code", "values": {"formation energy": -0.765}, "magnetic_order": "none", "vCPU_hours": 3.7, "longest_run": "Our DFT code, HSE06 relaxation (10 atoms, 54 k-points, 5 steps): 12 min on 16 vCPUs (Intel Xeon)"}, {"method": "HSE06", "program": "VASP 6.6.1", "values": {"formation energy": -0.799}, "magnetic_order": "none"}, {"method": "HSE06+D3", "program": "our DFT code", "values": {"formation energy": -0.815}, "magnetic_order": "none", "vCPU_hours": 1.6, "longest_run": "Our DFT code, HSE06+D3 relaxation (10 atoms, 54 k-points, 6 steps): 4.2 min on 16 vCPUs (Intel Xeon)"}, {"method": "HSEsol", "program": "our DFT code", "values": {"formation energy": -0.777}, "magnetic_order": "none", "vCPU_hours": 1.8, "longest_run": "Our DFT code, HSEsol relaxation (10 atoms, 54 k-points, 5 steps): 5.0 min on 16 vCPUs (Intel Xeon)"}, {"method": "PBE0", "program": "our DFT code", "values": {"formation energy": -0.787}, "magnetic_order": "none", "vCPU_hours": 1.8, "longest_run": "Our DFT code, PBE0 relaxation (10 atoms, 54 k-points, 5 steps): 4.9 min on 16 vCPUs (Intel Xeon)"}, {"method": "r²SCAN0", "program": "our DFT code", "values": {"formation energy": -0.8}, "magnetic_order": "none", "vCPU_hours": 2.8, "longest_run": "Our DFT code, r²SCAN0 relaxation (10 atoms, 54 k-points, 5 steps): 8.7 min on 16 vCPUs (AMD EPYC)"}, {"method": "r²SCANh", "program": "our DFT code", "values": {"formation energy": -0.73}, "magnetic_order": "none", "vCPU_hours": 1.4, "longest_run": "Our DFT code, r²SCANh relaxation (10 atoms, 54 k-points, 4 steps): 3.5 min on 16 vCPUs (Intel Xeon)"}, {"method": "HSE06, corrected for spin–orbit coupling", "program": "our DFT code", "structure_from": "HSE06", "spin_orbit_shift_from": {"formation energy": "r²SCAN+SOC in our DFT code"}, "values": {"formation energy": -0.777}, "vCPU_hours": 0.17, "longest_run": "Our DFT code, r²SCAN+SOC single point with density of states (10 atoms, 108 k-points, 864-point k-mesh for the density of states): 38 s on 16 vCPUs (AMD EPYC)"}], "the RPA": [{"method": "RPA", "program": "VASP 6.6.1", "structure_from": "r²SCAN", "uncertainty_of_the_calculation": {"formation energy": 0.37}, "notes": ["In our tests VASP's RPA missed the measured formation enthalpies of seven relaxed compounds of Th, U, Np and Pu by 0.20 eV per atom on average, mostly by binding them too weakly, and r²SCAN by 0.07.", "The RPA's orbitals, r²SCAN's and not PBEsol's, were chosen here partly because they matched measured energies and volumes slightly better, in tests that may have included this crystal."], "values": {"formation energy": -0.73}}]}, "without_a_value": [{"methods": ["revPBE+D3 in our DFT code"]}, {"methods": ["r²SCAN+D3 in our DFT code"]}, {"methods": ["r²SCAN in ABINIT"], "why": "Our set-up doesn't run it."}, {"methods": ["PBE+D3 in our DFT code"]}, {"methods": ["AFQMC on cohesion, on r²SCAN in our DFT code"], "why": "Our set-up doesn't run it: This set-up of AFQMC has no energy for a free atom of Th."}, {"methods": ["diffusion Monte Carlo on cohesion, on r²SCAN in our DFT code"], "why": "Our set-up doesn't run it: This tool has no energy for a free atom of Th."}]}